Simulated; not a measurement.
{"material": "amorphous SiO₂/largely crystalline HfO₂ with an oxide layer of Lu, at 3.6×10¹⁴ cations/cm²", "family": "thinner and thicker dipole layers between amorphous silica and largely crystalline hafnia", "design": {"dopant": "Lu", "codopant": null, "share": 50, "cations": 4}, "added_cations_1e14_per_cm2": {"Lu": 3.63}, "method": "Learned potentials made this structure. NEP89 quenched the two films, and PET-MAD relaxed them, and then, with every mass set to 25 u, melted the middle of the stack at 5000 K, held it at 3200 K for 4.5 ps, cooled it to 1400 K in 9 ps and then to 100 K, and relaxed it. r²SCAN at 500 eV (PAW, Γ point, dipole correction) then relaxed it for up to 12 steps, towards 0.12 eV/Å. Atoms tagged 0 stayed where the potentials put them, and those tagged 2 moved as one body. The undoped stacks' and crystalline oxides' values were calculated beforehand in the DFT code, with the same PAW files. A threshold shift is the vacuum step of a blank, which is the same stack with a layer of HfO₂, less this stack's. The blank's layer has as many cations as this one. What HSE06 adds to the blank is taken from a blank with eight. No cell was tested for whether bonds still join the silica to the hafnia.", "check_against_measurements": "At this dose the method failed its check. With La, Al and Y, mean shifts from the blank were 0.165 V off, where predicting no shift gives 0.166, though the three came out in the measured order. From the stack with no layer, which wasn't the check's zero, they were 0.05 V off. The measured values were interpolated or scaled from other doses, and the other elements and quantities are unchecked at this one. No measured shift was compared for Lu.", "limits": "There is no silicon channel, gate metal or fixed charge, and the layer was put at the interface by hand. The potentials have no explicit long-range electrostatics. PET-MAD's energies favour large dipoles more than r²SCAN's do, so it probably exaggerates differences between layers. The slab's free faces can set its gap. The melt's height is fixed by an assumed volume for each oxide, which the added thickness mostly repeats.", "note": "This is one small glass. Its step scatters from glass to glass by 0.6 to 1.2 V, depending on the layer, so only the mean of many is a prediction. A state's shares are as the DFT code divides it among the atoms, and another division would give other shares.", "zero_of_the_shifts": "The blank only adds HfO₂ to HfO₂, which should shift nothing, yet its vacuum step lies 0.21 ± 0.05 V from that of the stack with no layer, for an unknown cause. So the zero of these shifts is unsure by about that much, and those from the blank were mostly more negative than the measured ones. This layer's mean shift is negative from the blank and positive from the stack with no layer, so the calculation doesn't show which way it moves a threshold.", "threshold_shift_of_all_cells_V": {"mean": -0.047, "standard_error": 0.087, "cells": 128, "mean_from_the_stack_with_no_layer": 0.166}, "r2SCAN": {"vacuum_step_hafnia_less_silica_eV": 1.332, "slab_gap_eV": 1.997, "highest_filled_state_shares": {"O": 0.95, "Si": 0.0, "Hf": 0.05, "Lu": 0.0}, "lowest_empty_state_shares": {"O": 0.55, "Si": 0.45, "Hf": 0.0, "Lu": 0.0}, "threshold_shift_V": -3.198, "largest_force_left_eV_per_angstrom": 0.256, "dopants": {"Lu": {"effective_coordination_number": 5.02, "oxygen_bond_angstrom": 2.18, "share_of_its_oxygens_on_Si": 0.21, "share_of_its_oxygens_on_Hf": 0.89}}, "Si_O_Si_bridges": 43, "oxygens_on_one_Si": 9, "O_O_bonds": 0}, "structure_from_the_learned_potentials": {"cell_angstrom": [10.5, 10.5, 28.0], "elements": "O Si O O Si Si O O O O O Si O Si O Si O O Si O O O O Si Si O Si O Si O Si O O O Si Si O O Si O O O Si O Si O Si Si Si O O O Si Si O O O Si O O O O O O O Si O O O O O O O O O Hf Hf O O O O O O O O Hf O O O O O O O Hf O O O O O O Hf Hf O O O O Hf O Hf Hf O O O Hf Hf O O O O Hf O O O Hf O Hf O O O Hf Hf Hf O Hf O Hf O Hf Hf Hf Hf O O Hf O O Lu Lu O O Lu Lu O O", "tags": "1000001100100110001011011011110010101011100100010011000011100010000010102122111222221221122212122111122111111221111212211121222222222211112211111111111111", "positions_angstrom": [[8.39, 9.458, 9.712], [5.124, 1.172, 6.299], [5.323, 3.706, 8.637], [8.865, 1.651, 6.002], [7.66, 2.62, 6.521], [10.136, 1.412, 6.972], [4.785, 1.226, 12.53], [4.036, 0.492, 10.232], [8.237, 4.099, 6.268], [4.528, 6.225, 8.643], [0.408, 7.079, 13.029], [8.641, 9.618, 8.129], [7.549, 8.554, 5.277], [3.395, 1.981, 12.899], [3.418, 3.53, 12.417], [0.167, 6.698, 8.663], [8.772, 8.165, 7.427], [3.753, 8.69, 9.104], [2.987, 10.048, 9.475], [9.89, 0.076, 7.85], [8.867, 3.317, 10.407], [2.096, 1.248, 12.296], [0.75, 8.021, 7.867], [0.476, 6.108, 11.724], [0.993, 0.412, 11.466], [2.434, 0.303, 8.162], [7.227, 8.765, 10.689], [1.055, 6.728, 16.124], [3.429, 4.866, 11.501], [3.215, 4.363, 9.977], [5.025, 7.752, 8.687], [9.002, 6.321, 5.458], [6.214, 1.845, 10.361], [10.246, 2.674, 8.0], [7.363, 2.788, 14.43], [6.013, 2.256, 8.834], [7.915, 3.317, 15.855], [3.163, 4.462, 7.239], [9.923, 2.505, 9.585], [2.07, 5.718, 11.948], [6.285, 9.932, 11.317], [3.552, 1.296, 5.918], [1.809, 5.321, 6.937], [3.446, 2.036, 14.493], [9.44, 5.14, 6.486], [1.423, 5.681, 8.49], [2.34, 0.419, 6.553], [8.64, 4.047, 11.958], [8.935, 7.883, 5.818], [7.305, 10.165, 7.404], [1.743, 9.833, 10.491], [10.361, 10.285, 12.342], [4.047, 4.688, 8.631], [1.264, 8.144, 6.317], [5.156, 1.198, 7.937], [0.493, 4.634, 6.217], [6.253, 7.891, 9.727], [5.349, 0.699, 11.135], [6.954, 1.289, 14.852], [9.471, 5.82, 7.964], [0.996, 1.225, 6.147], [10.416, 8.448, 5.414], [10.103, 4.776, 12.011], [2.024, 6.709, 6.071], [6.22, 2.295, 5.809], [6.49, 9.203, 6.356], [7.465, 2.416, 8.125], [5.609, 8.139, 7.211], [0.046, 6.819, 10.298], [2.268, 9.375, 6.03], [0.364, 1.537, 10.354], [5.518, 10.246, 5.621], [4.432, 5.095, 22.673], [3.479, 8.696, 17.446], [6.917, 10.344, 20.906], [8.392, 3.344, 22.292], [9.514, 3.465, 18.601], [2.312, 0.16, 16.156], [4.695, 5.778, 11.776], [1.667, 3.341, 20.907], [4.435, 8.593, 22.67], [6.914, 3.345, 20.91], [9.639, 3.353, 20.705], [4.435, 1.594, 22.67], [2.936, 1.284, 18.68], [5.802, 5.095, 21.2], [4.392, 10.346, 20.713], [5.541, 5.095, 19.015], [8.931, 8.561, 15.145], [1.667, 6.841, 20.909], [1.992, 1.589, 22.72], [9.687, 1.596, 22.659], [8.306, 1.797, 18.265], [0.554, 5.092, 21.192], [5.088, 0.334, 16.785], [7.246, 8.596, 22.721], [1.992, 5.089, 22.722], [0.265, 1.537, 19.066], [3.2, 5.699, 17.816], [5.637, 1.538, 18.971], [9.381, 10.439, 18.532], [0.557, 8.59, 21.189], [4.388, 6.846, 20.714], [0.578, 4.887, 18.99], [4.156, 5.692, 14.44], [0.237, 3.249, 16.979], [3.929, 9.566, 15.627], [2.774, 3.253, 17.003], [6.022, 5.638, 13.368], [0.557, 1.59, 21.189], [7.248, 1.593, 22.72], [5.669, 8.942, 14.86], [5.387, 3.36, 16.721], [7.152, 8.332, 15.934], [1.438, 4.978, 17.166], [1.992, 8.592, 22.72], [0.238, 8.87, 18.834], [6.916, 6.844, 20.91], [1.67, 10.342, 20.904], [1.444, 1.581, 17.328], [6.158, 7.05, 17.206], [7.427, 5.056, 11.991], [9.685, 5.097, 22.666], [6.846, 1.401, 16.909], [9.687, 8.593, 22.661], [8.393, 6.842, 22.293], [4.387, 3.35, 20.715], [9.64, 6.845, 20.704], [7.245, 5.094, 22.723], [3.138, 3.34, 22.299], [8.393, 10.343, 22.29], [5.804, 1.594, 21.198], [9.643, 10.345, 20.704], [3.139, 10.34, 22.296], [5.435, 8.691, 19.164], [3.89, 3.775, 15.308], [6.0, 3.744, 14.078], [2.113, 6.474, 14.353], [3.139, 6.84, 22.299], [5.805, 8.595, 21.198], [4.381, 10.397, 18.638], [8.4, 2.938, 13.127], [8.347, 4.89, 18.169], [4.671, 6.879, 18.538], [7.912, 8.013, 11.899], [2.65, 8.326, 14.708], [1.158, 8.795, 16.918], [6.886, 5.022, 16.813], [10.462, 0.142, 16.908], [7.072, 6.377, 14.877], [9.419, 8.64, 13.193], [4.26, 3.275, 18.581], [1.993, 4.607, 15.081], [7.674, 9.966, 17.295]]}, "structure_after_r2SCAN": {"cell_angstrom": [10.5, 10.5, 28.0], "elements": "O Si O O Si Si O O O O O Si O Si O Si O O Si O O O O Si Si O Si O Si O Si O O O Si Si O O Si O O O Si O Si O Si Si Si O O O Si Si O O O Si O O O O O O O Si O O O O O O O O O Hf Hf O O O O O O O O Hf O O O O O O O Hf O O O O O O Hf Hf O O O O Hf O Hf Hf O O O Hf Hf O O O O Hf O O O Hf O Hf O O O Hf Hf Hf O Hf O Hf O Hf Hf Hf Hf O O Hf O O Lu Lu O O Lu Lu O O", "tags": "1000001100100110001011011011110010101011100100010011000011100010000010102122111222221221122212122111122111111221111212211121222222222211112211111111111111", "positions_angstrom": [[8.361, 9.475, 9.716], [5.124, 1.172, 6.299], [5.323, 3.706, 8.637], [8.865, 1.651, 6.002], [7.66, 2.62, 6.521], [10.136, 1.412, 6.972], [4.672, 1.377, 12.478], [4.032, 0.54, 10.186], [8.237, 4.099, 6.268], [4.528, 6.225, 8.643], [0.458, 7.251, 12.896], [8.641, 9.618, 8.129], [7.549, 8.554, 5.277], [3.309, 2.179, 12.853], [3.436, 3.776, 12.453], [0.167, 6.698, 8.663], [8.772, 8.165, 7.427], [3.753, 8.69, 9.104], [2.987, 10.056, 9.489], [9.89, 0.076, 7.85], [8.937, 3.523, 10.303], [2.019, 1.453, 12.204], [0.75, 8.021, 7.867], [0.613, 6.243, 11.647], [0.969, 0.443, 11.49], [2.434, 0.303, 8.162], [7.158, 8.844, 10.682], [1.308, 7.385, 15.723], [3.529, 5.044, 11.426], [3.224, 4.363, 9.975], [5.025, 7.752, 8.687], [9.002, 6.321, 5.458], [6.209, 1.894, 10.366], [10.246, 2.674, 8.0], [7.384, 3.246, 14.214], [6.013, 2.256, 8.834], [7.876, 3.832, 15.636], [3.163, 4.462, 7.239], [9.933, 2.565, 9.587], [2.242, 6.046, 11.747], [6.221, 10.011, 11.293], [3.552, 1.296, 5.918], [1.809, 5.321, 6.937], [3.373, 2.298, 14.431], [9.44, 5.14, 6.486], [1.423, 5.681, 8.49], [2.34, 0.419, 6.553], [8.819, 4.297, 11.835], [8.935, 7.883, 5.818], [7.305, 10.165, 7.404], [1.752, 9.881, 10.517], [10.379, 10.244, 12.374], [4.047, 4.688, 8.631], [1.264, 8.144, 6.317], [5.156, 1.198, 7.937], [0.493, 4.634, 6.217], [6.243, 7.932, 9.712], [5.296, 0.787, 11.143], [6.878, 1.791, 14.621], [9.471, 5.82, 7.964], [0.996, 1.225, 6.147], [10.416, 8.448, 5.414], [10.372, 4.833, 11.882], [2.024, 6.709, 6.071], [6.22, 2.295, 5.809], [6.49, 9.203, 6.356], [7.465, 2.416, 8.125], [5.609, 8.139, 7.211], [0.035, 6.92, 10.256], [2.268, 9.375, 6.03], [0.222, 1.493, 10.374], [5.518, 10.246, 5.621], [4.401, 5.782, 22.295], [3.645, 9.106, 16.998], [6.886, 11.031, 20.527], [8.361, 4.032, 21.914], [9.525, 4.128, 18.211], [2.15, 0.476, 15.968], [4.856, 5.889, 11.519], [1.636, 4.028, 20.528], [4.403, 9.28, 22.292], [6.883, 4.033, 20.532], [9.608, 4.04, 20.327], [4.404, 2.281, 22.292], [2.858, 1.917, 18.31], [5.771, 5.782, 20.822], [4.361, 11.034, 20.335], [5.572, 5.741, 18.616], [9.213, 8.991, 15.228], [1.636, 7.528, 20.531], [1.961, 2.276, 22.342], [9.656, 2.284, 22.28], [8.203, 2.502, 18.026], [0.522, 5.779, 20.814], [4.983, 0.967, 16.421], [7.215, 9.283, 22.343], [1.96, 5.776, 22.344], [0.237, 2.225, 18.681], [3.238, 6.183, 17.531], [5.554, 2.169, 18.585], [9.286, 11.19, 18.226], [0.525, 9.278, 20.811], [4.357, 7.534, 20.336], [0.594, 5.529, 18.578], [4.358, 6.205, 14.169], [0.233, 3.886, 16.578], [3.912, 10.09, 15.304], [2.745, 3.82, 16.603], [6.259, 6.166, 13.086], [0.526, 2.278, 20.81], [7.216, 2.281, 22.342], [5.778, 9.483, 14.701], [5.352, 3.942, 16.373], [7.208, 8.97, 15.845], [1.488, 5.566, 16.776], [1.961, 9.28, 22.342], [0.079, 9.566, 18.379], [6.885, 7.531, 20.532], [1.638, 11.029, 20.525], [1.393, 2.156, 16.945], [6.211, 7.67, 16.924], [7.745, 5.444, 11.83], [9.654, 5.784, 22.288], [6.726, 2.067, 16.679], [9.656, 9.28, 22.283], [8.362, 7.53, 21.915], [4.356, 4.037, 20.337], [9.608, 7.532, 20.326], [7.214, 5.781, 22.345], [3.106, 4.027, 21.921], [8.362, 11.03, 21.912], [5.773, 2.281, 20.82], [9.612, 11.032, 20.326], [3.108, 11.028, 21.918], [5.401, 9.365, 18.797], [3.903, 4.229, 14.918], [6.126, 4.248, 13.731], [2.385, 7.075, 14.045], [3.108, 7.528, 21.921], [5.774, 9.282, 20.82], [4.286, 11.033, 18.263], [8.505, 3.219, 12.982], [8.42, 5.602, 17.76], [4.638, 7.543, 18.19], [7.709, 8.067, 11.949], [2.949, 8.953, 13.924], [0.625, 9.442, 16.379], [6.848, 5.633, 16.551], [10.234, 0.95, 16.51], [7.291, 6.933, 14.594], [9.342, 8.623, 13.22], [4.176, 4.0, 18.224], [2.098, 5.166, 14.671], [7.588, 10.611, 17.052]]}, "run_times": ["melt and quench of 2 cells with the learned potential PET-MAD, 64 runs (154 atoms): 1,735 to 4,875 s each on 4 vCPUs (AMD EPYC, Intel Xeon).", "r²SCAN relaxation, 128 runs (154 atoms): 93 to 988 s each on 16 vCPUs (AMD EPYC, Intel Xeon).", "HSE06 single point, 4 runs (154 atoms): 385 to 633 s each on 16 vCPUs (AMD EPYC, Intel Xeon)."]}